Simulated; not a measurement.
{"formula": "Li2AgAuI4", "space_group": "I-42m", "property": "relaxed structure and formation energy", "method": {"name": "r²SCAN+rVV10", "program": "our DFT code"}, "notes": ["A learned potential took the relaxation's first steps, and DFT finished it. No distortion of lower symmetry was looked for, except any that an order of spins or orbitals brings, so the crystal may be unstable against one.", "The values with spin–orbit coupling rest on a further run, with no atom moved. All the others leave it out. In our tests on six compounds, our DFT code and VASP differed by 0.01 eV per atom on average in the coupling's effect on the formation energy.", "The hull is built from a list of measured and predicted phases of these elements, in the same method. Most of those were relaxed by a learned potential and then loosely by DFT, which in a few left the potential's cell as it was.", "In our tests the cohesive energies of 22 transition metals missed by 0.4 eV per atom on average, and a compound carries its elements' errors in proportion.", "The formation energy is relative to bcc Li, fcc Ag, fcc Au and solid I₂.", "Our list of phases has no other structure of this formula, so none was compared.", "r²SCAN+rVV10 puts Cu's and Ag's filled d levels too high, so such a compound's gap is typically 1 to 2 eV too narrow, and can close.", "With spin–orbit coupling a gap in r²SCAN+rVV10 is usually too narrow, so it needn't be nearer the real one than the gap without."], "structure": {"cell": {"a": 6.472, "c": 12.496}, "sites": [["Li", "4d", 0, 0.5, 0.25], ["Ag", "2a", 0, 0, 0], ["Au", "2b", 0, 0, 0.5], ["I", "8i", 0.2478, 0.2478, 0.3699]], "relaxed_in": "r²SCAN+rVV10", "before_relaxation": {"source": "a calculated one from the Alexandria database", "space_group": "I-42m", "cell": {"a": 6.57, "c": 12.73}, "sites": [["Li", "4d", 0, 0.5, 0.25], ["Ag", "2a", 0, 0, 0], ["Au", "2b", 0, 0, 0.5], ["I", "8i", 0.2479, 0.2479, 0.3706]]}}, "values": {"formation_energy_eV_per_atom": -0.692, "energy_above_hull_meV_per_atom": 71, "cohesive_energy_eV_per_atom": 2.7, "band_gap_eV": 2.22, "gap_is_direct": true, "least_direct_gap_eV": 2.22, "density_g_per_cm3": 5.24, "volume_Å3_per_atom": 32.72, "magnetic_order": "none", "formation_energy_with_spin_orbit_eV_per_atom": -0.67, "band_gap_with_spin_orbit_eV": 2.03, "least_direct_gap_with_spin_orbit_eV": 2.03, "dimensions_of_bonding": 3, "is_polar": false, "nearest_neighbours_Å": {"Li–I": 2.74, "Au–I": 2.79, "Ag–I": 2.82}, "neighbours": {"Li": "4 I at 2.74 Å [LiI₄ tetrahedron, angles 107 to 114°]", "Ag": "4 I at 2.82 Å [AgI₄ tetrahedron]", "Au": "4 I at 2.79 Å [AuI₄ tetrahedron]", "I": "2 Li at 2.74 Å, 1 Au at 2.79 Å and 1 Ag at 2.82 Å"}, "lowest_mixture_of_other_formulas": [{"formula": "LiI", "space_group": "Fm-3m", "share_of_atoms": 0.5, "formation_energy_eV_per_atom": -1.365, "structure_is_from": "the Materials Project"}, {"formula": "AgAuI4", "space_group": "C2/c", "share_of_atoms": 0.25, "formation_energy_eV_per_atom": -0.141, "structure_is_from": "Alexandria"}, {"formula": "AgI", "space_group": "P6_3mc", "share_of_atoms": 0.167, "formation_energy_eV_per_atom": -0.269, "structure_is_from": "the Materials Project"}, {"formula": "Au", "share_of_atoms": 0.083}], "energy_above_that_mixture_meV_per_atom": 71}, "notes_on_the_results": {"notes": ["Through its 4 I, Li shares corners with 4 Li (Li–I–Li 114°), 4 Ag and 4 Au. Through its 4 I, Ag shares corners with 8 Li and 4 Au. Through its 4 I, Au shares corners with 8 Li and 4 Ag.", "No moments survive from a start with parallel spins.", "The band gap is direct, at Γ."], "on_the_method": {"known_error": "On compounds with a large volume per atom in our tests, it missed measured formation enthalpies by 0.06 eV per atom and volumes by 1.7% on average. Its competing phases and elements may have used any of our builds. Put on one zero, their energies agreed within 0.13 meV per atom in nine of ten, but about one magnetic run in fifty ended in another state."}}, "run_times": {"relaxation_and_ground_state": ["The learned potential PET-MAD, first guess at the structure, which DFT may not use (8 atoms): 13 s on 4 vCPUs (AMD EPYC).", "Our DFT code, r²SCAN+rVV10 single point, 3 runs (8 atoms): from 7 s (3×3×3 k-mesh) to 18 s (147 k-points) on 4 vCPUs (Intel Xeon), summing to 42 s.", "Our DFT code, r²SCAN+rVV10 relaxation (8 atoms, 32 k-points, 5 steps): 10 s on 4 vCPUs (AMD EPYC).", "Our DFT code, r²SCAN+rVV10 single point with band energies, 2 runs (8 atoms, 32 k-points): 10 s (bands at 3 k-points) and 14 s (bands at 39 k-points) on 4 vCPUs.", "Our DFT code, r²SCAN+rVV10+SOC single point with band energies (8 atoms, 3×3×3 k-mesh, bands at 7 k-points): 25 s on 4 vCPUs (Intel Xeon).", "Our DFT code, r²SCAN+rVV10+SOC single point with band energies (8 atoms, 3×3×3 k-mesh, with a search for the band edges over many further k-points): 10 s on 16 vCPUs (Intel Xeon).", "Together these used 10 vCPU-minutes."]}}